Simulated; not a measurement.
{"material": "TiN(001) on Ta₃N₅(110) (pseudobrookite structure)", "family": "metal films on covalent crystals", "design": {"metal": "TiN(001)", "substrate": "Ta3N5(110)"}, "interface": "TiN(001) on Ta₃N₅(110) (pseudobrookite structure)", "metal_structure": "rock salt", "model": "A clean film on a clean face, at 0 K. It is strained to a common cell with at least six of its atoms to a layer, and never to a smaller one or a multiple of that, even where the two lattices match, so it usually meets the face at many different sites. The work of adhesion is the work to part them, or twice the metal's surface energy if that is less. The contact angle follows from it by the Young–Dupré equation.", "method": "r²SCAN+rVV10 with PAW at 450 eV, in the DFT code. The learned potential PET-MAD searched for the face's reconstruction and the film's placing, and DFT relaxed the lowest that it found, with the ceramic's lower half held and the film's outer layers rigid. There is no dipole correction. Each material's crystal and surface energy, and an insulator's band edges, were calculated once beforehand, and aren't among this design's timed runs.", "check_against_measurements": {"summary": "This method failed its check. The work of adhesion was compared with published wetting, mostly read at second hand. Nearly all is of liquid drops, whose works were divided by 0.78, the median ratio of the liquids' measured tensions to the calculated surface energies. On 27 pairs, changes were 0.65 J/m² off, where 0.45 was allowed and predicting none gives 0.61, and the values were 0.7 J/m² too high on average, perhaps because the measured faces were oxidised. Changes of metal on one crystal were 0.44 off, against 0.70, and changes of crystal 0.92, against 0.36. The angle was not scored, and the height and the barrier are unchecked. Only six of the listed crystals were compared, and no film of Sb, Bi or a compound.", "properties": {}}, "warnings": ["A barrier below about 1 eV may be no barrier at all, since r²SCAN's Fermi level stops near its own conduction edge, which lies up to 0.8 eV below HSE06's.", "The film is perfectly ordered, and none of its elements is let gather at a face. Its contact angle is only formal."], "work_of_adhesion_J_per_m2": 1.37, "work_to_part_J_per_m2": 1.37, "work_to_part_before_sides_relax_J_per_m2": 2.1, "work_to_part_by_PET_MAD_J_per_m2": 0.82, "given_back_as_sides_relax_J_per_m2": {"film": 0.47, "ceramic": 0.26}, "contact_angle_degrees": 103, "metal_surface_energy_J_per_m2": 1.78, "ceramic_surface_energy_mean_of_both_faces_J_per_m2": 1.48, "first_layer_above_highest_ceramic_atom_angstrom": 2.03, "first_layer_to_nearest_ceramic_atom": {"N–N": {"least_angstrom": 2.47, "mean_angstrom": 2.83, "film_atoms": 13, "film_atoms_near_the_least": 8, "near_means_within_angstrom": 0.35}, "N–Ta": {"least_angstrom": 2.24, "mean_angstrom": 3.2, "film_atoms": 13, "film_atoms_near_the_least": 2, "near_means_within_angstrom": 0.35}, "Ti–N": {"least_angstrom": 2.02, "mean_angstrom": 2.67, "film_atoms": 13, "film_atoms_near_the_least": 5, "near_means_within_angstrom": 0.35}, "Ti–Ta": {"least_angstrom": 2.97, "mean_angstrom": 3.21, "film_atoms": 13, "film_atoms_near_the_least": 10, "near_means_within_angstrom": 0.35}}, "in_the_top_angstrom_of_a_cell_of_the_bare_face": "5 N and 3 Ta", "area_angstrom2": 112.4, "film_principal_strains": [0.0164, -0.0467], "angle_as_laid_between_film_shortest_in_plane_bond_and_face_shortest_repeat_degrees": 10.6, "k_mesh": [3, 3, 1], "electron_barrier_with_HSE06_edges_eV": 0.24, "ceramic_HSE06_gap_on_its_mesh_eV": 2.29, "barrier_range_over_the_middle_atoms_eV": 0.23, "barrier_definition": "The bulk's HSE06 conduction edge, lined up on the electrostatic potential at the slab's middle atoms, less the slab's r²SCAN+rVV10 Fermi level. The range is the span of those atoms' line-ups. That span is between single sites of a thin, relaxed slab, and isn't the mean's error. In 173 test designs the innermost atoms alone moved the mean by at most about 0.25 eV.", "bulk_HSE06_and_r2SCAN_edges_seconds_on_16_CPUs": 50, "crystals": ["Ta₃N₅ is indexed in Cmcm, with a = 3.869 Å, b = 10.242 Å, c = 10.269 Å, as DFT relaxed it. It started from the Crystallography Open Database's entry 1005006, which PET-MAD relaxed first."], "structure_relaxed_by_PET_MAD": {"cell_angstrom": [[-10.269, 0.0, 0.0], [0.0, -10.948, 0.0], [0.0, 0.0, 29.053]], "elements": ["N", "N", "N", "N", "N", "N", "Ta", "Ta", "Ta", "Ta", "Ta", "Ta", "N", "N", "N", "N", "N", "N", "N", "N", "Ta", "Ta", "Ta", "Ta", "Ta", "Ta", "N", "N", "N", "N", "N", "N", "N", "N", "N", "N", "N", "N", "Ta", "Ta", "Ta", "Ta", "Ta", "Ta", "N", "N", "N", "N", "N", "N", "N", "N", "Ta", "Ta", "Ta", "Ta", "Ta", "Ta", "N", "N", "N", "N", "N", "N", "N", "N", "N", "N", "N", "N", "Ta", "Ta", "Ta", "Ta", "Ta", "Ta", "N", "N", "N", "N", "N", "N", "N", "N", "Ta", "Ta", "Ta", "Ta", "Ta", "Ta", "N", "N", "N", "N", "N", "N", "Ti", "Ti", "Ti", "Ti", "Ti", "Ti", "Ti", "Ti", "Ti", "Ti", "Ti", "Ti", "Ti", "N", "N", "N", "N", "N", "N", "N", "N", "N", "N", "N", "N", "N", "Ti", "Ti", "Ti", "Ti", "Ti", "Ti", "Ti", "Ti", "Ti", "Ti", "Ti", "Ti", "Ti", "N", "N", "N", "N", "N", "N", "N", "N", "N", "N", "N", "N", "N", "Ti", "Ti", "Ti", "Ti", "Ti", "Ti", "Ti", "Ti", "Ti", "Ti", "Ti", "Ti", "Ti", "N", "N", "N", "N", "N", "N", "N", "N", "N", "N", "N", "N", "N", "Ti", "Ti", "Ti", "Ti", "Ti", "Ti", "Ti", "Ti", "Ti", "Ti", "Ti", "Ti", "Ti", "N", "N", "N", "N", "N", "N", "N", "N", "N", "N", "N", "N", "N"], "positions_angstrom": [[-0.776, -5.438, 5.5], [-0.776, -10.912, 5.5], [-4.36, -5.437, 5.501], [-4.36, -10.912, 5.501], [-7.702, -0.649, 5.829], [-7.702, -6.123, 5.829], [-2.567, -0.796, 6.057], [-2.567, -6.27, 6.057], [-5.754, -1.331, 6.212], [-5.754, -6.806, 6.212], [-9.651, -1.332, 6.213], [-9.651, -6.806, 6.213], [-1.256, -2.356, 6.431], [-1.256, -7.831, 6.431], [-3.881, -2.359, 6.414], [-3.881, -7.834, 6.414], [-9.062, -3.269, 6.679], [-9.062, -8.743, 6.679], [-6.342, -3.267, 6.684], [-6.342, -8.741, 6.684], [-4.527, -4.023, 7.017], [-4.527, -9.497, 7.017], [-0.609, -4.025, 7.02], [-0.609, -9.499, 7.02], [-7.702, -4.616, 7.236], [-7.702, -10.09, 7.236], [-2.568, -5.123, 7.558], [-2.568, -10.597, 7.558], [-9.551, -0.318, 7.774], [-9.551, -5.792, 7.774], [-5.855, -0.319, 7.775], [-5.855, -5.794, 7.775], [-0.764, -3.889, 9.109], [-0.764, -9.363, 9.109], [-4.371, -3.889, 9.109], [-4.371, -9.363, 9.109], [-7.702, -4.581, 9.326], [-7.702, -10.056, 9.326], [-2.568, -4.945, 9.588], [-2.568, -10.419, 9.588], [-5.751, -0.095, 9.769], [-5.751, -5.569, 9.769], [-9.652, -0.095, 9.769], [-9.652, -5.569, 9.769], [-1.223, -0.923, 10.082], [-1.223, -6.397, 10.082], [-3.912, -0.923, 10.082], [-3.912, -6.397, 10.082], [-9.056, -1.834, 10.383], [-9.046, -7.315, 10.416], [-6.356, -1.83, 10.388], [-6.362, -7.301, 10.414], [-4.524, -2.665, 10.647], [-4.535, -8.131, 10.64], [-0.62, -2.657, 10.675], [-0.608, -8.138, 10.644], [-7.707, -3.282, 10.844], [-7.715, -8.786, 10.918], [-2.582, -3.661, 11.192], [-2.556, -9.142, 11.169], [-9.511, -4.304, 11.373], [-9.467, -9.845, 11.456], [-5.896, -4.313, 11.402], [-5.908, -9.787, 11.406], [-0.817, -2.326, 12.751], [-0.712, -7.929, 12.695], [-4.372, -2.373, 12.725], [-4.361, -7.87, 12.685], [-7.727, -3.056, 12.914], [-7.7, -8.59, 13.078], [-2.561, -3.527, 13.219], [-2.544, -9.042, 13.196], [-5.78, -4.17, 13.438], [-5.749, -9.587, 13.429], [-9.644, -4.191, 13.416], [-9.63, -9.659, 13.514], [-1.21, -4.927, 13.735], [-1.203, -10.401, 13.868], [-3.935, -4.826, 13.936], [-3.931, -10.389, 13.826], [-9.068, -0.336, 14.375], [-8.99, -5.841, 14.074], [-6.389, -0.361, 13.983], [-6.401, -5.824, 14.058], [-4.55, -1.32, 14.244], [-4.429, -6.806, 14.229], [-0.67, -1.384, 14.389], [-0.631, -6.833, 14.202], [-7.716, -1.887, 14.393], [-7.668, -7.343, 14.593], [-2.61, -2.007, 14.84], [-2.535, -7.506, 14.644], [-9.555, -2.884, 14.982], [-9.584, -8.204, 15.035], [-6.011, -2.774, 15.022], [-5.774, -8.132, 14.993], [-15.888, -7.114, 17.175], [-9.598, -7.917, 17.068], [-7.183, -9.609, 17.288], [-13.504, -8.718, 17.257], [-11.162, -10.375, 17.306], [-8.782, -12.038, 17.28], [-6.361, -13.768, 17.111], [-15.09, -11.209, 17.362], [-12.755, -12.918, 16.994], [-10.31, -14.563, 17.016], [-7.983, -5.303, 17.28], [-14.298, -15.459, 17.275], [-11.955, -6.18, 17.273], [-13.939, -6.603, 17.108], [-7.609, -7.437, 16.966], [-15.476, -9.182, 17.273], [-11.546, -8.3, 17.22], [-9.172, -9.989, 17.212], [-6.8, -11.651, 17.124], [-14.676, -13.334, 17.234], [-13.134, -10.799, 17.139], [-10.77, -12.438, 17.031], [-8.326, -14.191, 17.247], [-6.001, -4.928, 17.166], [-12.313, -15.017, 17.102], [-9.977, -5.747, 17.063], [-6.005, -4.932, 19.305], [-9.965, -5.75, 19.274], [-7.603, -7.442, 19.271], [-13.927, -6.603, 19.297], [-11.522, -8.274, 19.325], [-9.172, -9.967, 19.331], [-6.808, -11.675, 19.319], [-15.488, -9.123, 19.351], [-13.112, -10.834, 19.328], [-10.764, -12.516, 19.285], [-8.371, -14.195, 19.312], [-14.677, -13.357, 19.322], [-12.301, -15.007, 19.278], [-15.892, -7.037, 19.269], [-9.559, -7.863, 19.266], [-7.197, -9.552, 19.302], [-13.507, -8.71, 19.293], [-11.145, -10.397, 19.304], [-8.78, -12.087, 19.295], [-6.39, -13.768, 19.29], [-15.092, -11.248, 19.328], [-12.715, -12.924, 19.249], [-10.345, -14.595, 19.221], [-7.983, -5.348, 19.286], [-14.29, -15.452, 19.287], [-11.935, -6.177, 19.284], [-15.879, -7.026, 21.44], [-9.559, -7.868, 21.44], [-7.19, -9.552, 21.44], [-13.509, -8.71, 21.44], [-11.139, -10.395, 21.44], [-8.77, -12.079, 21.44], [-6.4, -13.763, 21.44], [-15.089, -11.237, 21.44], [-12.719, -12.921, 21.44], [-10.349, -14.606, 21.44], [-7.98, -5.341, 21.44], [-14.299, -15.448, 21.44], [-11.929, -6.184, 21.44], [-13.904, -6.605, 21.44], [-7.585, -7.447, 21.44], [-15.484, -9.131, 21.44], [-11.534, -8.289, 21.44], [-9.164, -9.974, 21.44], [-6.795, -11.658, 21.44], [-14.694, -13.342, 21.44], [-13.114, -10.816, 21.44], [-10.744, -12.5, 21.44], [-8.374, -14.184, 21.44], [-6.005, -4.92, 21.44], [-12.324, -15.027, 21.44], [-9.954, -5.762, 21.44], [-6.005, -4.92, 23.553], [-9.954, -5.763, 23.553], [-7.585, -7.447, 23.553], [-13.904, -6.605, 23.553], [-11.534, -8.289, 23.553], [-9.164, -9.974, 23.553], [-6.795, -11.658, 23.553], [-15.484, -9.131, 23.553], [-13.114, -10.816, 23.553], [-10.744, -12.5, 23.553], [-8.374, -14.184, 23.553], [-14.694, -13.342, 23.553], [-12.324, -15.027, 23.553], [-15.879, -7.026, 23.553], [-9.559, -7.868, 23.553], [-7.19, -9.552, 23.553], [-13.509, -8.71, 23.553], [-11.139, -10.395, 23.553], [-8.77, -12.079, 23.553], [-6.4, -13.763, 23.553], [-15.089, -11.237, 23.553], [-12.719, -12.921, 23.553], [-10.349, -14.606, 23.553], [-7.98, -5.341, 23.553], [-14.299, -15.448, 23.553], [-11.929, -6.184, 23.553]]}, "structure_relaxed_by_DFT": {"cell_angstrom": [[-10.269, 0.0, 0.0], [0.0, -10.948, 0.0], [0.0, 0.0, 29.053]], "elements": ["N", "N", "N", "N", "N", "N", "Ta", "Ta", "Ta", "Ta", "Ta", "Ta", "N", "N", "N", "N", "N", "N", "N", "N", "Ta", "Ta", "Ta", "Ta", "Ta", "Ta", "N", "N", "N", "N", "N", "N", "N", "N", "N", "N", "N", "N", "Ta", "Ta", "Ta", "Ta", "Ta", "Ta", "N", "N", "N", "N", "N", "N", "N", "N", "Ta", "Ta", "Ta", "Ta", "Ta", "Ta", "N", "N", "N", "N", "N", "N", "N", "N", "N", "N", "N", "N", "Ta", "Ta", "Ta", "Ta", "Ta", "Ta", "N", "N", "N", "N", "N", "N", "N", "N", "Ta", "Ta", "Ta", "Ta", "Ta", "Ta", "N", "N", "N", "N", "N", "N", "Ti", "Ti", "Ti", "Ti", "Ti", "Ti", "Ti", "Ti", "Ti", "Ti", "Ti", "Ti", "Ti", "N", "N", "N", "N", "N", "N", "N", "N", "N", "N", "N", "N", "N", "Ti", "Ti", "Ti", "Ti", "Ti", "Ti", "Ti", "Ti", "Ti", "Ti", "Ti", "Ti", "Ti", "N", "N", "N", "N", "N", "N", "N", "N", "N", "N", "N", "N", "N", "Ti", "Ti", "Ti", "Ti", "Ti", "Ti", "Ti", "Ti", "Ti", "Ti", "Ti", "Ti", "Ti", "N", "N", "N", "N", "N", "N", "N", "N", "N", "N", "N", "N", "N", "Ti", "Ti", "Ti", "Ti", "Ti", "Ti", "Ti", "Ti", "Ti", "Ti", "Ti", "Ti", "Ti", "N", "N", "N", "N", "N", "N", "N", "N", "N", "N", "N", "N", "N"], "positions_angstrom": [[-0.776, -5.438, 5.5], [-0.776, -10.912, 5.5], [-4.36, -5.437, 5.501], [-4.36, -10.912, 5.501], [-7.702, -0.649, 5.829], [-7.702, -6.123, 5.829], [-2.567, -0.796, 6.057], [-2.567, -6.27, 6.057], [-5.754, -1.331, 6.212], [-5.754, -6.806, 6.212], [-9.651, -1.332, 6.213], [-9.651, -6.806, 6.213], [-1.256, -2.356, 6.431], [-1.256, -7.831, 6.431], [-3.881, -2.359, 6.414], [-3.881, -7.834, 6.414], [-9.062, -3.269, 6.679], [-9.062, -8.743, 6.679], [-6.342, -3.267, 6.684], [-6.342, -8.741, 6.684], [-4.527, -4.023, 7.017], [-4.527, -9.497, 7.017], [-0.609, -4.025, 7.02], [-0.609, -9.499, 7.02], [-7.702, -4.616, 7.236], [-7.702, -10.09, 7.236], [-2.568, -5.123, 7.558], [-2.568, -10.597, 7.558], [-9.551, -0.318, 7.774], [-9.551, -5.792, 7.774], [-5.855, -0.319, 7.775], [-5.855, -5.794, 7.775], [-0.764, -3.889, 9.109], [-0.764, -9.363, 9.109], [-4.371, -3.889, 9.109], [-4.371, -9.363, 9.109], [-7.702, -4.581, 9.326], [-7.702, -10.056, 9.326], [-2.568, -4.945, 9.588], [-2.568, -10.419, 9.588], [-5.751, -0.095, 9.769], [-5.751, -5.569, 9.769], [-9.652, -0.095, 9.769], [-9.652, -5.569, 9.769], [-1.223, -0.923, 10.082], [-1.223, -6.397, 10.082], [-3.912, -0.923, 10.082], [-3.912, -6.397, 10.082], [-9.052, -1.831, 10.367], [-9.047, -7.322, 10.394], [-6.355, -1.832, 10.367], [-6.367, -7.301, 10.397], [-4.517, -2.663, 10.68], [-4.528, -8.128, 10.686], [-0.637, -2.654, 10.732], [-0.607, -8.132, 10.664], [-7.713, -3.252, 10.857], [-7.707, -8.761, 10.952], [-2.568, -3.64, 11.145], [-2.564, -9.13, 11.15], [-9.53, -4.311, 11.336], [-9.482, -9.858, 11.425], [-5.88, -4.325, 11.366], [-5.888, -9.776, 11.36], [-0.776, -2.382, 12.76], [-0.708, -7.997, 12.686], [-4.377, -2.449, 12.707], [-4.371, -7.896, 12.712], [-7.733, -3.142, 12.87], [-7.699, -8.623, 13.027], [-2.562, -3.492, 13.224], [-2.545, -9.068, 13.213], [-5.767, -4.195, 13.404], [-5.75, -9.526, 13.394], [-9.678, -4.18, 13.383], [-9.642, -9.672, 13.49], [-1.239, -4.963, 13.706], [-1.199, -10.429, 13.936], [-3.931, -4.854, 13.964], [-3.94, -10.399, 13.812], [-9.048, -0.322, 14.465], [-9.0, -5.844, 14.065], [-6.39, -0.372, 13.832], [-6.387, -5.859, 14.019], [-4.588, -1.282, 14.218], [-4.39, -6.785, 14.302], [-0.659, -1.375, 14.497], [-0.605, -6.814, 14.17], [-7.694, -1.85, 14.296], [-7.681, -7.34, 14.59], [-2.632, -2.064, 14.743], [-2.521, -7.604, 14.644], [-9.544, -2.914, 14.922], [-9.58, -8.249, 14.95], [-6.032, -2.799, 14.925], [-5.816, -8.173, 14.965], [-15.94, -7.121, 16.964], [-9.651, -7.859, 16.928], [-7.224, -9.572, 17.101], [-13.544, -8.657, 17.048], [-11.223, -10.296, 17.076], [-8.823, -11.994, 16.947], [-6.443, -13.688, 16.909], [-15.131, -11.163, 17.149], [-12.838, -12.846, 16.756], [-10.364, -14.551, 16.85], [-8.033, -5.253, 17.083], [-14.363, -15.412, 17.065], [-12.012, -6.168, 17.049], [-13.999, -6.555, 16.894], [-7.668, -7.399, 16.83], [-15.507, -9.154, 17.161], [-11.595, -8.259, 17.086], [-9.215, -9.944, 17.098], [-6.822, -11.586, 16.965], [-14.73, -13.35, 17.122], [-13.173, -10.758, 16.997], [-10.836, -12.4, 16.804], [-8.376, -14.18, 17.131], [-6.061, -4.887, 17.037], [-12.37, -14.987, 16.982], [-10.022, -5.702, 16.929], [-6.057, -4.893, 19.119], [-10.013, -5.713, 19.075], [-7.646, -7.408, 19.033], [-13.975, -6.577, 19.081], [-11.575, -8.247, 19.15], [-9.218, -9.937, 19.159], [-6.86, -11.651, 19.117], [-15.532, -9.075, 19.188], [-13.147, -10.802, 19.142], [-10.803, -12.481, 19.012], [-8.427, -14.142, 19.134], [-14.727, -13.32, 19.135], [-12.362, -14.956, 19.108], [-15.938, -6.996, 19.112], [-9.609, -7.831, 19.118], [-7.241, -9.524, 19.123], [-13.553, -8.678, 19.121], [-11.189, -10.364, 19.115], [-8.829, -12.047, 19.083], [-6.442, -13.736, 19.128], [-15.138, -11.211, 19.148], [-12.761, -12.887, 19.097], [-10.398, -14.567, 19.063], [-8.034, -5.306, 19.115], [-14.343, -15.422, 19.103], [-11.986, -6.139, 19.094], [-15.924, -6.995, 21.265], [-9.605, -7.838, 21.265], [-7.235, -9.522, 21.265], [-13.555, -8.68, 21.265], [-11.185, -10.364, 21.265], [-8.815, -12.048, 21.265], [-6.445, -13.733, 21.265], [-15.134, -11.206, 21.265], [-12.765, -12.891, 21.265], [-10.395, -14.575, 21.265], [-8.025, -5.311, 21.265], [-14.344, -15.417, 21.265], [-11.975, -6.153, 21.265], [-13.95, -6.574, 21.265], [-7.63, -7.416, 21.265], [-15.529, -9.101, 21.265], [-11.58, -8.259, 21.265], [-9.21, -9.943, 21.265], [-6.84, -11.627, 21.265], [-14.74, -13.312, 21.265], [-13.16, -10.785, 21.265], [-10.79, -12.47, 21.265], [-8.42, -14.154, 21.265], [-6.05, -4.89, 21.265], [-12.37, -14.996, 21.265], [-10.0, -5.732, 21.265], [-6.05, -4.89, 23.378], [-10.0, -5.732, 23.378], [-7.63, -7.416, 23.378], [-13.95, -6.574, 23.378], [-11.58, -8.259, 23.378], [-9.21, -9.943, 23.378], [-6.84, -11.627, 23.378], [-15.529, -9.101, 23.378], [-13.16, -10.785, 23.378], [-10.79, -12.47, 23.378], [-8.42, -14.154, 23.378], [-14.74, -13.312, 23.378], [-12.37, -14.996, 23.378], [-15.924, -6.995, 23.378], [-9.605, -7.838, 23.378], [-7.235, -9.522, 23.378], [-13.555, -8.68, 23.378], [-11.185, -10.364, 23.378], [-8.815, -12.048, 23.378], [-6.445, -13.733, 23.378], [-15.134, -11.206, 23.378], [-12.765, -12.891, 23.378], [-10.395, -14.575, 23.378], [-8.025, -5.311, 23.378], [-14.344, -15.417, 23.378], [-11.975, -6.153, 23.378]]}, "run_times": ["search of a film's placings with PET-MAD (200 atoms): 158 s on 16 vCPUs (AMD EPYC).", "r²SCAN+rVV10 relaxation of a slab, 5 runs (96 to 200 atoms): 121 to 1,428 s each on 16 vCPUs (AMD EPYC, Intel Xeon).", "r²SCAN+rVV10 levels of a slab (200 atoms): 155 s on 16 vCPUs (AMD EPYC)."]}